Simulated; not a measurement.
{"formula": "BaAu6Ga2Ge2", "space_group": "P-1", "property": "Bader charges", "method": {"name": "r²SCAN, with Bader's analysis of the density", "program": "our DFT code", "known_error": "In our tests on over 100 crystals, our DFT code's and VASP's mean charges of an element differed by 0.01 e in the median, and by about 0.3 e at most, in perchlorates, where our DFT code's match a calculation with all the electrons."}, "notes": ["A Bader charge is not an oxidation state: in a salt it's usually smaller, and in an alloy it also counts how the atoms share the space.", "Our own script averages the atoms' charges, and gives any maximum of the density on a bond between two like atoms of a non-metal or metalloid to those atoms.", "Electrons between the atoms, as in an electride, count as an atom's unless the density has a maximum there.", "The values leave out spin–orbit coupling.", "The remaining notes are on the crystal's structure and ground state.", "The crystal's structure is within 0.1 Å of space group C2/m."], "values": {"mean_charges_e": {"Ba": 1.47, "Au": -0.6, "Ga": 0.61, "Ge": 0.45}, "mean_basin_volumes_Å3": {"Ba": 29.5, "Au": 26.6, "Ga": 13.6, "Ge": 19.1}}, "structure": {"cell": {"a": 6.492, "b": 6.496, "c": 6.945, "alpha": 87.79, "beta": 87.43, "gamma": 62.68}, "sites": [["Ba", "1a", 0, 0, 0], ["Au", "2i", 0.0355, 0.478, 0.7853], ["Au", "2i", 0.483, 0.482, 0.6974], ["Au", "2i", 0.4823, 0.0341, 0.7836], ["Ga", "2i", 0.3676, 0.3661, 0.0387], ["Ge", "2i", 0.2952, 0.2998, 0.4543]], "relaxed_in": "r²SCAN", "starting_structure": "a calculated one from the Alexandria database"}, "ground_state": {"method": "r²SCAN", "program": "our DFT code", "energy_above_hull_meV_per_atom": 124, "magnetic_order": "none"}, "notes_on_the_results": {"notes": ["The basins leave out 2% of the cell, where the density is under 0.001 electrons per bohr³."]}, "run_times": {"this_property": ["Our DFT code, r²SCAN single point with Bader charges (11 atoms, 384 k-points): 39 s on 16 vCPUs (Intel Xeon)."]}}